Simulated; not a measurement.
{"formula": "Mn4Fe2P3", "space_group": "Amm2", "property": "electric field gradients and quadrupole couplings", "method": {"name": "r²SCAN", "program": "dft", "known_error": "In our tests on 74 crystals, none a known magnet or with a U, 83 quadrupole couplings lay typically 10% from the measured ones, but small ones can be far off, and in four salts with nearly degenerate d orbitals Fe's Mössbauer splittings were mostly 1.6 to 3 times too large."}, "notes": ["The gradients are for atoms at rest. Vzz is the tensor's principal value of largest size. A coupling is the size of eQVzz/h, for the isotope's tabulated quadrupole moment Q (Stone, IAEA, INDC(NDS)-0833, 2021). A site's number counts its element's sites in the structure's order.", "The gradients are those of the magnetic state, whose order, uneven filling of the orbitals or slight distortion can give a site a gradient or an asymmetry that the structure's symmetry forbids. Where it makes a site's atoms differ, the largest is given. An NQR line leaves out the hyperfine field of that order, which would split it.", "The remaining notes are on the crystal's structure and ground state.", "r²SCAN puts the magnetic metals Cr, Fe and Co too low in energy beside many of their compounds, so one that has been made can seem unstable, most of all where that element is among its competing phases.", "r²SCAN can give a metal moments that are too large, or that the real one lacks, and can choose the wrong order.", "r²SCAN's large moments on Mn made several metals' volumes over 5% too large in our tests."], "caution": "Some of these results are doubtful; see the notes after them.", "values": {"sites": {"Mn1": {"Vzz_1e21_V_per_m2": 1.71, "asymmetry": 0.93, "Vzz_axis": "along a", "isotope": "55Mn", "quadrupole_coupling_size_MHz": 13.6, "highest_NQR_line_MHz": 3.65}, "Mn2": {"Vzz_1e21_V_per_m2": 1.5, "asymmetry": 0.64, "Vzz_axis": "along b", "isotope": "55Mn", "quadrupole_coupling_size_MHz": 12.0, "highest_NQR_line_MHz": 3.36}, "Mn3": {"Vzz_1e21_V_per_m2": -0.97, "asymmetry": 0.52, "Vzz_axis": "at 15° to its shortest bond (to P)", "isotope": "55Mn", "quadrupole_coupling_size_MHz": 7.71, "highest_NQR_line_MHz": 2.21}, "Fe": {"Vzz_1e21_V_per_m2": -3.77, "asymmetry": 0.28}, "P1": {"Vzz_1e21_V_per_m2": -3.26, "asymmetry": 0.88}, "P2": {"Vzz_1e21_V_per_m2": -3.57, "asymmetry": 0.54}}}, "structure": {"cell": {"a": 3.348, "b": 10.695, "c": 6.164}, "sites": [["Mn", "2a", 0, 0, 0], ["Mn", "2b", 0.5, 0, 0.3474], ["Mn", "4d", 0, 0.1313, 0.6113], ["Fe", "4e", 0.5, 0.2184, 0.9159], ["P", "2b", 0.5, 0, 0.7485], ["P", "4d", 0, 0.1629, 0.2306]], "relaxed_in": "r²SCAN", "starting_structure": "a calculated one from the Alexandria database"}, "ground_state": {"method": "r²SCAN", "program": "dft", "energy_above_hull_meV_per_atom": 89, "magnetic_order": "ferrimagnetic"}, "notes_on_the_results": {"notes": ["By Löwdin's projections, Mn1's d orbitals hold 5.99 electrons, and dxy + dx²−y² − (dxz + dyz)/2 − dz² is −0.02, with z along the axis of Vzz; Mn2's d orbitals hold 5.75 electrons, and dxy + dx²−y² − (dxz + dyz)/2 − dz² is +0.06, with z along the axis of Vzz; Mn3's d orbitals hold 5.97 electrons, and dxy + dx²−y² − (dxz + dyz)/2 − dz² is −0.03, with z along the axis of Vzz. These counts move charge from anions to cations, so they compare only between sites with like neighbours, and to about 0.03 electron. A positive imbalance makes Vzz more positive, but uneven p orbitals, which aren't counted, often outweigh it.", "At Fe, P1 and P2, a coarser mesh of k-points may change the gradient by up to a quarter, or by 0.04 × 10²¹ V/m² where it is small.", "Where the asymmetry is near 1, Vzz's sign and axis say little."]}, "run_times": {"this_property": ["r²SCAN single point with electric field gradients, 2 runs (9 atoms, spin-polarised): 72 s (1,728 k-points) and 3.5 min (3,600 k-points) on 16 vCPUs.", "r²SCAN single point (9 atoms, 792 k-points, spin-polarised): 94 s on 16 vCPUs (Intel Xeon).", "Together these used 1.7 vCPU-hours."]}}